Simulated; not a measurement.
{"formula": "NbRhS4", "space_group": "Pmn2_1", "property": "band gap", "method": {"name": "HSE06, without phonons or spin–orbit coupling, but for the values that name the coupling", "program": "dft"}, "notes": ["HSE06's band edges were sought on its k-mesh, at points where the ground state's bands lie at or near their edges, and where its own levels pointed to a narrower gap. So a place that symmetry doesn't fix is usually taken from those bands, and is only rough.", "Coordinates of k are in the reciprocal axes of the conventional cell."], "structure": {"cell": {"a": 3.452, "b": 11.388, "c": 11.723}, "sites": [["Rh", "2a", 0, 0.0341, 0], ["Rh", "2a", 0, 0.2375, 0.4973], ["Nb", "2a", 0, 0.5522, 1.0007], ["Nb", "2a", 0, 0.7554, 0.4984], ["S", "2a", 0, 0.0577, 0.3948], ["S", "2a", 0, 0.1884, 0.862], ["S", "2a", 0, 0.3515, 0.1119], ["S", "2a", 0, 0.3905, 0.6369], ["S", "2a", 0, 0.5546, 0.3885], ["S", "2a", 0, 0.7017, 0.8659], ["S", "2a", 0, 0.8545, 0.1019], ["S", "2a", 0, 0.9065, 0.632]], "relaxed_in": "r²SCAN+rVV10", "starting_structure": "a guess, made by putting other elements into another crystal's structure, and relaxing or resizing it with learned potentials"}, "values": {"band_gap_eV": 0.84, "gap_type": "indirect, but nearly direct", "valence_top_at": "near k = (0.08, 0.47, 0.02)", "conduction_bottom_at": "Γ", "least_direct_gap_eV": 0.85, "least_direct_gap_at": "Γ", "band_gap_with_spin_orbit_eV": 0.84}, "ground_state": {"method": "r²SCAN+rVV10", "program": "dft", "energy_above_hull_meV_per_atom": 0, "band_gap_eV": 0.36, "magnetic_order": "none"}, "notes_on_the_results": {"notes": ["Spin–orbit coupling doesn't change the gap in r²SCAN on this structure, and so is taken not to change HSE06's."], "on_the_method": {"known_error": "In our tests on 13 compounds of Ru, Rh or Os without moments, to which it gave under 2.3 eV, HSE06's gap was always wider than the measured one, by 0.35 eV on average."}}, "run_times": {"this_property": ["HSE06 single point with band energies (24 atoms, 32 k-points, bands at 1 k-point): 50 s on 32 vCPUs (AMD EPYC).", "HSE06 single point (24 atoms, 32 k-points): 1.9 min on 32 vCPUs (AMD EPYC).", "r²SCAN single point (24 atoms, 24 k-points): 25 s on 4 vCPUs (AMD EPYC).", "r²SCAN single point (24 atoms, 96 k-points): 18 s on 16 vCPUs (AMD EPYC).", "r²SCAN single point with band energies, 3 runs (24 atoms, 48 k-points): from 16 s (bands at 21 k-points) to 28 s (bands at 62 k-points) on 16 vCPUs (AMD EPYC), summing to 61 s.", "r²SCAN+SOC single point with band energies (24 atoms, 32 k-points, with a search for the band edges over many further k-points): 2.4 min on 16 vCPUs (AMD EPYC).", "Together these used 2.5 vCPU-hours.", "Of these, the runs added for a study of the band edges with spin–orbit coupling (methods run: r²SCAN, r²SCAN+SOC) used 61 vCPU-minutes.", "A calculation may also rest on runs that weren't added for it."]}}